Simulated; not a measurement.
{"material": "V₃Pd on AlN(10-10)", "family": "contacts to nitride semiconductors", "design": {"semiconductor": "AlN", "face": "(10-10)", "contact": "V3Pd"}, "name": "V₃Pd on AlN(10-10)", "semiconductor": "AlN", "semiconductor_face": "(10-10)", "contact": "V3Pd", "contact_structure": "relaxed from COD 1523039", "contact_space_group": "Pm-3n", "spin": "none, so any magnetic order is left out", "terminating_element": null, "segregated_element": null, "method": "Periodic cells of alternating semiconductor and contact, each with two interfaces and its own orientation of the contact, which takes the strain. The learned potential PET-MAD chose each cell's endings and arrangement. Our DFT code then relaxed all but the semiconductor's middle in r²SCAN (PAW, 480 eV). A barrier joins r²SCAN's Fermi level to the bulk's HSE06 band edges through the electrostatic potential in that middle, with spin–orbit coupling in the valence edge. It and the interface energy are means of the cell's two interfaces. The interface energy is against the bulk semiconductor and the strained contact, whose strain energy is the learned potential's, at the chemical potentials given, which are in the middle of any range that is left free, and against the pure element for any added atoms. That with no reservoir has each cell at the potentials that favour it least, of those that the two crystals allow. A relaxation has settled once its forces are under 0.12 eV/Å and the next step promises under 0.03 eV, or once they are under 0.35 eV/Å and two steps have gained under 0.03 eV.", "check_against_measurements": {"summary": "This method failed its comparison with measurements on such contacts. Against published electron barriers of 13 contacts on GaN and AlN, it was 1.16 eV off (root mean square), though studies of n-type and p-type layers differ by more than that among themselves. Within one study, the difference between two contacts was 1.00 eV off, which is worse than the 0.42 eV of predicting none. AlGaN₂, BN, most compounds and interface energies are unchecked. That comparison came before the search was made to favour stoichiometric faces, and a rerun of most of its cases was still worse than predicting none. The calculated gaps of GaN and AlN are 3.15 and 5.61 eV, against a measured 3.43 (Liu et al., MRS Proceedings) and 6.02 (Physical Review B 82, 075208, 2010). So these values are this method's, and aren't known to be a real contact's.", "properties": {}}, "notes": ["with one cell, the barrier is that of the arrangement found, and another search could give a different one", "every interface is clean and at 0 K; the search lets the outer 3 to 4 Å of each crystal mix, which for a reactive metal can take up most or all of the contact, as that may be only 11 Å thick", "the search is short and can miss the lowest arrangement, and the barriers have no image lowering or band bending", "the k-mesh is shifted to leave out the zone's centre, so states at a band's very edge aren't sampled; a negative barrier means that the Fermi level lies in the band, and its size is rough", "VASP supplied the band edges' small steps from the k-mesh to the true extrema, and the spin–orbit shift", "in choosing the cells, any more or less N than a stoichiometric face has was priced at whichever end of the semiconductor's range of chemical potentials favours it least"], "electron_barrier_eV": 2.53, "hole_barrier_eV": 3.08, "hse06_band_gap_eV": 5.61, "interface_energy_J_per_m2": 1.83, "interface_energy_with_no_reservoir_J_per_m2": 1.86, "values_are": "means over the cells", "cells_without_a_result": 0, "barrier_standard_error_eV": 0.27, "barrier_standard_error_is": "from the 0.27 eV by which such a contact's cells usually scatter", "chemical_potentials_against_the_elements_eV": {"Al": -1.63, "N": -1.63, "V": -0.09, "Pd": -0.28}, "cells": [{"contact_face": "(100)", "contact_strains_percent": [4.0, -2.5], "area_angstrom2": 46.3, "formula": "Al54N54Pd14V40", "electron_barrier_eV": 2.53, "hole_barrier_eV": 3.08, "interface_energy_J_per_m2": 1.83, "k_mesh": [6, 4, 1], "largest_force_eV_per_angstrom": 0.075, "relaxation_settled": true, "thickest_mixed_layer_angstrom": 0.0, "contact_atoms": 54, "contact_atoms_over_3.6_angstrom_from_the_semiconductors": 38, "structure_from_the_learned_potential": {"lattice_angstrom": [[0.0, 4.974, 0.0], [-9.318, 0.0, 0.0], [1.566, 2.511, 40.718]], "species": ["V", "V", "V", "V", "Pd", "Pd", "V", "V", "Pd", "Pd", "V", "V", "V", "V", "Al", "N", "N", "Al", "N", "Al", "Al", "Al", "N", "N", "Al", "N", "N", "N", "Al", "Al", "N", "Al", "N", "N", "N", "Al", "Al", "Al", "Al", "N", "Al", "N", "Al", "N", "Al", "N", "Al", "N", "Al", "N", "Al", "N", "Al", "N", "Al", "N", "Al", "N", "Al", "N", "Al", "N", "Al", "N", "Al", "N", "Al", "N", "Al", "N", "Al", "N", "Al", "N", "Al", "N", "Al", "N", "Al", "N", "Al", "N", "Al", "N", "Al", "N", "Al", "N", "Al", "N", "Al", "N", "Al", "N", "Al", "N", "Al", "N", "Al", "Al", "Al", "N", "N", "N", "Al", "N", "Al", "Al", "N", "N", "N", "Al", "N", "N", "Al", "Al", "Al", "N", "Al", "N", "N", "Al", "V", "V", "V", "V", "Pd", "Pd", "V", "V", "Pd", "Pd", "V", "V", "V", "V", "V", "V", "V", "V", "V", "V", "Pd", "Pd", "V", "V", "Pd", "Pd", "V", "V", "V", "V", "V", "V", "V", "V", "V", "V", "Pd", "Pd", "V", "V"], "cartesian_positions_angstrom": [[-3.588, 1.806, -15.672], [-8.281, 1.778, -15.632], [-3.594, 4.251, -15.635], [-8.277, 4.257, -15.6], [-5.919, 3.003, -15.604], [-1.26, 3.018, -15.564], [-5.945, 0.505, -14.412], [-1.287, 0.516, -14.265], [-3.682, 0.581, -13.382], [-8.226, 0.552, -13.298], [-7.028, 3.003, -13.257], [-2.487, 3.006, -13.181], [-4.794, 3.035, -13.154], [-0.107, 2.973, -13.064], [-6.202, 0.091, -11.389], [-6.187, 3.101, -11.368], [-3.117, 3.093, -11.266], [-0.006, 5.015, -11.154], [-0.021, 3.107, -11.153], [-3.102, 4.994, -11.128], [-7.735, 2.49, -10.345], [-4.675, 2.49, -10.325], [-7.728, 0.605, -10.311], [-4.687, 0.607, -10.306], [-1.575, 2.484, -10.297], [-1.555, 0.606, -10.271], [-7.75, 3.082, -8.56], [-4.666, 3.083, -8.556], [-7.745, 4.98, -8.509], [-4.679, 4.981, -8.501], [-1.565, 3.082, -8.527], [-1.553, 4.976, -8.469], [-9.307, 0.596, -7.628], [-3.118, 0.596, -7.624], [-6.212, 0.601, -7.614], [-9.309, 2.495, -7.628], [-6.213, 2.494, -7.62], [-3.117, 2.493, -7.616], [-6.212, 0.012, -5.813], [-6.211, 3.088, -5.841], [-3.109, 0.013, -5.814], [-3.109, 3.088, -5.84], [0.004, 0.013, -5.818], [0.002, 3.087, -5.846], [-7.765, 2.501, -4.931], [-7.765, 0.602, -4.931], [-4.659, 2.501, -4.931], [-4.659, 0.602, -4.931], [-1.553, 2.501, -4.931], [-1.553, 0.602, -4.931], [-4.659, 0.014, -3.138], [-4.659, 3.089, -3.138], [-1.553, 0.014, -3.138], [-1.553, 3.089, -3.138], [-7.765, 0.014, -3.138], [-7.765, 3.089, -3.138], [-6.212, 2.501, -2.242], [-6.212, 0.602, -2.242], [-3.106, 2.501, -2.242], [-3.106, 0.602, -2.242], [0.0, 2.501, -2.242], [0.0, 0.602, -2.242], [-3.106, 0.014, -0.448], [-3.106, 3.089, -0.448], [0.0, 0.014, -0.448], [0.0, 3.089, -0.448], [-6.212, 0.014, -0.448], [-6.212, 3.089, -0.448], [-4.659, 2.501, 0.448], [-4.659, 0.602, 0.448], [-1.553, 2.501, 0.448], [-1.553, 0.602, 0.448], [-7.765, 2.501, 0.448], [-7.765, 0.602, 0.448], [-1.553, 0.014, 2.242], [-1.553, 3.089, 2.242], [-7.765, 0.014, 2.242], [-7.765, 3.089, 2.242], [-4.659, 0.014, 2.242], [-4.659, 3.089, 2.242], [-3.106, 2.501, 3.138], [-3.106, 0.602, 3.138], [0.0, 2.501, 3.138], [0.0, 0.602, 3.138], [-6.212, 2.501, 3.138], [-6.212, 0.602, 3.138], [0.0, 0.014, 4.931], [0.0, 3.089, 4.931], [-6.212, 0.014, 4.931], [-6.212, 3.089, 4.931], [-3.106, 0.014, 4.931], [-3.106, 3.089, 4.931], [-1.556, 2.5, 5.814], [-1.556, 0.602, 5.839], [-7.761, 2.501, 5.818], [-7.763, 0.602, 5.846], [-4.659, 2.5, 5.813], [-4.658, 0.602, 5.841], [-1.562, 4.982, 7.616], [-4.658, 4.983, 7.619], [-7.754, 4.984, 7.628], [-4.657, 3.09, 7.613], [-1.563, 3.085, 7.624], [-7.752, 3.085, 7.628], [-9.316, 2.492, 8.469], [-0.01, 0.598, 8.527], [-3.124, 2.497, 8.5], [-6.19, 2.496, 8.508], [-3.111, 0.599, 8.556], [-6.195, 0.598, 8.559], [-9.316, 3.095, 10.272], [-0.021, 4.974, 10.297], [-3.131, 3.097, 10.307], [-6.172, 3.095, 10.31], [-3.118, 4.981, 10.326], [-6.179, 4.981, 10.344], [-1.545, 2.51, 11.126], [-7.783, 0.623, 11.151], [-7.767, 2.531, 11.152], [-1.563, 0.608, 11.266], [-4.632, 0.617, 11.367], [-4.648, 2.58, 11.385], [-7.858, 0.491, 13.063], [-3.225, 0.56, 13.15], [-0.923, 0.526, 13.182], [-5.469, 0.516, 13.256], [-6.665, 3.041, 13.298], [-2.113, 3.075, 13.381], [-9.044, 3.012, 14.267], [-4.379, 3.008, 14.406], [-9.012, 0.541, 15.563], [-4.355, 0.532, 15.602], [-6.712, 1.781, 15.601], [-2.031, 1.776, 15.632], [-6.714, 4.279, 15.632], [-2.027, 4.308, 15.67], [-9.033, 3.032, 16.682], [-4.373, 3.028, 16.742], [-0.875, 0.543, 17.967], [-5.551, 0.544, 17.97], [-7.851, 0.542, 17.973], [-3.188, 0.543, 17.997], [-6.707, 3.022, 17.977], [-2.037, 3.022, 17.993], [-9.028, 3.038, 19.164], [-4.374, 3.038, 19.158], [-9.032, 0.551, 20.359], [-4.38, 0.55, 20.359], [-6.702, 4.264, 20.358], [-2.044, 4.266, 20.357], [-6.702, 1.797, 20.359], [-2.045, 1.796, 20.359], [-9.028, 3.041, 21.553], [-4.374, 3.04, 21.559], [-0.875, 0.55, 22.747], [-5.551, 0.551, 22.745], [-7.85, 0.549, 22.745], [-3.187, 0.551, 22.719], [-6.706, 3.03, 22.74], [-2.036, 3.03, 22.723], [-9.031, 3.044, 24.032], [-4.37, 3.036, 23.972]]}, "structure_relaxed_in_r2scan": {"lattice_angstrom": [[0.0, 4.974, 0.0], [-9.318, 0.0, 0.0], [1.587, 2.494, 40.74]], "species": ["V", "V", "V", "V", "Pd", "Pd", "V", "V", "Pd", "Pd", "V", "V", "V", "V", "Al", "N", "N", "Al", "N", "Al", "Al", "Al", "N", "N", "Al", "N", "N", "N", "Al", "Al", "N", "Al", "N", "N", "N", "Al", "Al", "Al", "Al", "N", "Al", "N", "Al", "N", "Al", "N", "Al", "N", "Al", "N", "Al", "N", "Al", "N", "Al", "N", "Al", "N", "Al", "N", "Al", "N", "Al", "N", "Al", "N", "Al", "N", "Al", "N", "Al", "N", "Al", "N", "Al", "N", "Al", "N", "Al", "N", "Al", "N", "Al", "N", "Al", "N", "Al", "N", "Al", "N", "Al", "N", "Al", "N", "Al", "N", "Al", "N", "Al", "Al", "Al", "N", "N", "N", "Al", "N", "Al", "Al", "N", "N", "N", "Al", "N", "N", "Al", "Al", "Al", "N", "Al", "N", "N", "Al", "V", "V", "V", "V", "Pd", "Pd", "V", "V", "Pd", "Pd", "V", "V", "V", "V", "V", "V", "V", "V", "V", "V", "Pd", "Pd", "V", "V", "Pd", "Pd", "V", "V", "V", "V", "V", "V", "V", "V", "V", "V", "Pd", "Pd", "V", "V"], "cartesian_positions_angstrom": [[-3.669, 1.799, -15.685], [-8.366, 1.784, -15.655], [-3.676, 4.238, -15.664], [-8.359, 4.238, -15.643], [-6.019, 2.994, -15.587], [-1.351, 3.002, -15.521], [-6.024, 0.502, -14.413], [-1.369, 0.498, -14.278], [-3.744, 0.553, -13.432], [-8.308, 0.523, -13.384], [-7.114, 2.999, -13.22], [-2.586, 2.99, -13.136], [-4.861, 3.032, -13.233], [-0.163, 2.964, -13.076], [-6.231, 0.111, -11.417], [-6.201, 3.106, -11.37], [-3.1, 3.117, -11.203], [-0.003, 5.046, -11.197], [-0.014, 3.125, -11.154], [-3.097, 5.026, -11.172], [-7.745, 2.506, -10.343], [-4.673, 2.506, -10.342], [-7.728, 0.624, -10.295], [-4.704, 0.621, -10.322], [-1.561, 2.499, -10.297], [-1.55, 0.622, -10.264], [-7.75, 3.091, -8.541], [-4.67, 3.092, -8.547], [-7.747, 4.99, -8.522], [-4.679, 4.993, -8.533], [-1.556, 3.089, -8.507], [-1.549, 4.985, -8.492], [-9.306, 0.602, -7.617], [-3.119, 0.601, -7.626], [-6.209, 0.606, -7.609], [-9.308, 2.501, -7.63], [-6.211, 2.5, -7.627], [-3.116, 2.501, -7.629], [-6.211, 0.014, -5.825], [-6.211, 3.088, -5.832], [-3.11, 0.015, -5.83], [-3.11, 3.088, -5.833], [0.003, 0.013, -5.827], [0.003, 3.088, -5.832], [-7.765, 2.501, -4.931], [-7.765, 0.602, -4.931], [-4.659, 2.501, -4.931], [-4.659, 0.602, -4.931], [-1.553, 2.501, -4.931], [-1.553, 0.602, -4.931], [-4.659, 0.014, -3.138], [-4.659, 3.089, -3.138], [-1.553, 0.014, -3.138], [-1.553, 3.089, -3.138], [-7.765, 0.014, -3.138], [-7.765, 3.089, -3.138], [-6.212, 2.501, -2.242], [-6.212, 0.602, -2.242], [-3.106, 2.501, -2.242], [-3.106, 0.602, -2.242], [0.0, 2.501, -2.242], [0.0, 0.602, -2.242], [-3.106, 0.014, -0.448], [-3.106, 3.089, -0.448], [0.0, 0.014, -0.448], [0.0, 3.089, -0.448], [-6.212, 0.014, -0.448], [-6.212, 3.089, -0.448], [-4.659, 2.501, 0.448], [-4.659, 0.602, 0.448], [-1.553, 2.501, 0.448], [-1.553, 0.602, 0.448], [-7.765, 2.501, 0.448], [-7.765, 0.602, 0.448], [-1.553, 0.014, 2.242], [-1.553, 3.089, 2.242], [-7.765, 0.014, 2.242], [-7.765, 3.089, 2.242], [-4.659, 0.014, 2.242], [-4.659, 3.089, 2.242], [-3.106, 2.501, 3.138], [-3.106, 0.602, 3.138], [0.0, 2.501, 3.138], [0.0, 0.602, 3.138], [-6.212, 2.501, 3.138], [-6.212, 0.602, 3.138], [0.0, 0.014, 4.931], [0.0, 3.089, 4.931], [-6.212, 0.014, 4.931], [-6.212, 3.089, 4.931], [-3.106, 0.014, 4.931], [-3.106, 3.089, 4.931], [-1.557, 2.501, 5.83], [-1.556, 0.601, 5.833], [-7.762, 2.5, 5.826], [-7.762, 0.6, 5.833], [-4.658, 2.5, 5.824], [-4.658, 0.601, 5.832], [-1.562, 4.987, 7.628], [-4.657, 4.986, 7.627], [-7.754, 4.987, 7.63], [-4.655, 3.091, 7.609], [-1.565, 3.087, 7.626], [-7.753, 3.088, 7.617], [-9.314, 2.497, 8.493], [-0.002, 0.601, 8.508], [-3.126, 2.505, 8.532], [-6.194, 2.502, 8.521], [-3.115, 0.604, 8.547], [-6.196, 0.603, 8.54], [-9.313, 3.107, 10.265], [-0.006, 4.984, 10.298], [-3.149, 3.105, 10.321], [-6.174, 3.11, 10.292], [-3.117, 4.99, 10.341], [-6.19, 4.992, 10.342], [-1.543, 2.537, 11.17], [-7.776, 0.637, 11.153], [-7.764, 2.559, 11.199], [-1.545, 0.628, 11.208], [-4.644, 0.618, 11.365], [-4.677, 2.596, 11.413], [-7.903, 0.477, 13.076], [-3.278, 0.547, 13.228], [-1.008, 0.506, 13.142], [-5.537, 0.511, 13.217], [-6.731, 3.009, 13.381], [-2.165, 3.042, 13.434], [-9.109, 2.987, 14.28], [-4.445, 2.993, 14.41], [-9.088, 0.518, 15.522], [-4.438, 0.512, 15.583], [-6.778, 1.753, 15.642], [-2.096, 1.753, 15.665], [-6.784, 4.274, 15.654], [-2.09, 4.29, 15.685], [-9.093, 3.002, 16.677], [-4.431, 3.002, 16.759], [-0.931, 0.525, 17.968], [-5.615, 0.523, 17.982], [-7.925, 0.524, 17.963], [-3.252, 0.524, 17.988], [-6.767, 3.009, 18.01], [-2.093, 3.009, 18.017], [-9.09, 3.012, 19.184], [-4.429, 3.014, 19.176], [-9.087, 0.526, 20.37], [-4.433, 0.526, 20.369], [-6.76, 4.25, 20.369], [-2.1, 4.251, 20.37], [-6.76, 1.773, 20.37], [-2.1, 1.771, 20.37], [-9.088, 3.013, 21.556], [-4.427, 3.014, 21.563], [-0.928, 0.527, 22.773], [-5.613, 0.526, 22.757], [-7.922, 0.527, 22.776], [-3.249, 0.527, 22.75], [-6.765, 3.012, 22.73], [-2.09, 3.012, 22.722], [-9.089, 3.007, 24.062], [-4.427, 3.005, 23.977]]}}], "run_times": ["structure search with the learned potential PET-MAD (162 atoms): 732 s on 16 vCPUs (AMD EPYC).", "r²SCAN relaxation in our DFT code (162 atoms): 575 s on 16 vCPUs (AMD EPYC).", "r²SCAN single point in our DFT code (162 atoms): 1,304 s on 16 vCPUs (AMD EPYC)."]}